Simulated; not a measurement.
{"material": "BiInO₃/SrHfO₃ on BiInO₃(001)", "family": "junctions of perovskite oxides", "design": {"substrate": "BiInO3", "face": "001", "first": "BiInO3", "second": "SrHfO3"}, "junction": "BiInO₃/SrHfO₃ on BiInO₃(001)", "structure": "perovskite", "substrate": "BiInO₃", "face": "(001)", "method": {"program": "dft", "version": "0.2.0 for most permittivities and relaxations of superlattices", "settings": "PAW at 520 eV. Each layer is relaxed in r²SCAN as a strained bulk crystal. Its band edges are those of a dielectric-dependent hybrid, which is PBE0 with its share of exact exchange set once to the inverse of the layer's electronic permittivity in r²SCAN. r²SCAN adds the shifts from a finer k-mesh and from spin–orbit coupling. The potentials at the atoms of an r²SCAN superlattice line up the two layers, whose middles are held while the interfaces relax, and the barriers are the mean of its two interfaces'."}, "check_against_measurements": {"summary": "The barrier for holes was compared with five measured junctions (Schafranek et al., 2011; Treske et al., 2015; Baniecki et al., 2017; Kim et al., 2019; Hoffmann et al., 2026), which are too few for a verdict. Two of the five are photoemission values that their authors think 0.3 and 0.4 eV too small, and two more junctions were left out since laboratories disagree. Its mean error was 0.58 eV in a value, more than the measured values' mean size of 0.34 eV, and 0.43 eV in a change between two junctions, which beats predicting no change (0.73 eV) only through one of the five. Two barriers calculated as 1.1 eV were measured as 0.16 and 0.30 eV, and one calculated as −0.54 eV as 0.15 eV. HSE06, which hadn't been chosen beforehand, did better on the same five, with 0.37 eV in a value and 0.16 eV in a change. The barrier for electrons did worse than predicting no change, with a mean error of 1.2 eV on six junctions, whose values were derived from valence offsets and gaps, or from tunnelling fits that their authors call underestimates (Kim et al., 2017 and 2019; Cho et al., 2021). Alloys and the gaps are unchecked.", "properties": {"barrier for holes": {"bar": "missed, with too few cases, an error in a change of 0.43 eV, against a bar of 0.35 and 0.73 for predicting no change, and an error in a value of 0.58 eV, against a bar of 0.17", "least_change_taken_as_resolved": "0.75 eV"}}, "failed": {"barrier for electrons": "an error in a change of 0.83 eV, against a bar of 0.13 and 0.27 for predicting no change"}}, "warnings": "An alloy is one small ordered cell, the interfaces are undoped, and the atoms don't vibrate. Whether a layer could be grown, or would relax its strain, separate or take another structure, is untested. Each bulk layer keeps a centre of inversion, so a ferroelectric is calculated unpolarised. The superlattice's free planes can polarise. In five junctions with a titanate, barring their moves in the plane changed the r²SCAN line-up by up to 0.05 eV. Relaxed in the DFT code's r²SCAN, eleven alloys' lattice constants lay from 0.1% below to 0.8% above the interpolated ones, so an alloy's strains can be out by that much. Two B cations in equal amounts are in rock-salt order, whose gap may be far from a random alloy's. The layers share an AO plane at one interface and a BO₂ plane at the other, and the barriers are the mean of the two. Those planes leave no charge even where the cations' valences differ, so any electron gas is left out.", "definitions": "The barrier for electrons is the second layer's conduction edge less the first's, and that for holes is the first's valence edge less the second's. Of the four methods, the last is the result, and the only one that the check against measurements speaks of. The substrate only sets the lattice in the plane. Strain is positive under tension, against a lattice that in an alloy is interpolated linearly between calculated ones.", "barriers_from_the_first_layer_into_the_second_eV": {"r²SCAN": {"electrons": 1.154, "holes": 0.599}, "HSE06": {"electrons": 1.296, "holes": 0.862}, "dielectric-dependent hybrid": {"electrons": 1.539, "holes": 1.199}, "that hybrid with spin–orbit coupling": {"electrons": 1.879, "holes": 1.126}}, "calculated_alignment": "straddling (type I)", "layers": [{"material": "BiInO₃", "is_an_ordered_model_of_an_alloy": false, "strains_along_the_cell_vectors_in_the_plane_percent": [0.0, 0.0], "principal_strains_in_the_plane_percent": [0.0, 0.0], "strain_along_the_growth_percent": -0.2, "mean_bonds_A": {"In–O": 2.182}, "mean_B_O_B_angles_degrees": {"in the plane": 140.2, "across the plane": 137.7}, "electronic_permittivity_r2scan": 5.78, "share_of_exact_exchange": 0.173, "orbitals_of_the_edges_r2scan": {"valence": {"O 2p": 0.772, "In 4d": 0.006, "Bi 6s": 0.2, "Bi 6p": 0.021}, "conduction": {"O 2s": 0.158, "O 2p": 0.066, "In 5s": 0.282, "In 5p": 0.054, "Bi 6s": 0.019, "Bi 6p": 0.42}}, "gap_eV": {"r²SCAN": 3.014, "HSE06": 3.686, "dielectric-dependent hybrid": 3.809, "that hybrid with spin–orbit coupling": 3.432}, "structure_before_relaxing_A": {"symbols": ["O", "O", "O", "O", "O", "O", "O", "O", "O", "O", "O", "O", "In", "In", "In", "In", "Bi", "Bi", "Bi", "Bi"], "cell": [[5.792, 0.0, 0.0], [0.0, 5.792, 0.0], [0.0, 0.0, 8.191]], "positions": [[1.3032, 1.5928, -0.204778], [4.1992, 1.3032, 0.204778], [1.5928, 4.4888, -0.204778], [4.4888, 4.1992, 0.204778], [0.289596, 0.0, 2.04775], [2.606404, 2.896, 2.04775], [1.3032, 1.5928, 4.300278], [4.1992, 1.3032, 3.890722], [1.5928, 4.4888, 4.300278], [4.4888, 4.1992, 3.890722], [-0.289596, 0.0, 6.14325], [3.185596, 2.896, 6.14325], [0.0, 0.0, 0.0], [2.896, 2.896, 0.0], [0.0, 0.0, 4.0955], [2.896, 2.896, 4.0955], [2.896, 0.0, 2.04775], [0.0, 2.896, 2.04775], [2.896, 0.0, 6.14325], [0.0, 2.896, 6.14325]]}, "structure_after_relaxing_A": {"symbols": ["O", "O", "O", "O", "O", "O", "O", "O", "O", "O", "O", "O", "In", "In", "In", "In", "Bi", "Bi", "Bi", "Bi"], "cell": [[5.792, 0.0, 0.0], [0.0, 5.792, 0.0], [0.0, 0.0, 8.174928]], "positions": [[1.026918, 1.819899, 7.691001], [3.922918, 1.076101, 0.483927], [1.869082, 4.715899, 7.691001], [4.765082, 3.972101, 0.483927], [0.757773, 0.227139, 2.043732], [2.138227, 3.123139, 2.043732], [1.026918, 1.819899, 4.571391], [3.922918, 1.076101, 3.603537], [1.869082, 4.715899, 4.571391], [4.765082, 3.972101, 3.603537], [5.034227, -0.227139, 6.131196], [3.653773, 2.668861, 6.131196], [-0.0, 0.0, -0.0], [2.896, 2.896, -0.0], [0.0, 0.0, 4.087464], [2.896, 2.896, 4.087464], [2.942286, -0.217598, 2.043732], [-0.046286, 2.678402, 2.043732], [2.849714, 0.217598, 6.131196], [0.046286, 3.113598, 6.131196]]}}, {"material": "SrHfO₃", "is_an_ordered_model_of_an_alloy": false, "strains_along_the_cell_vectors_in_the_plane_percent": [0.21, 0.21], "principal_strains_in_the_plane_percent": [0.21, 0.21], "strain_along_the_growth_percent": -0.22, "mean_bonds_A": {"Hf–O": 2.084}, "mean_B_O_B_angles_degrees": {"in the plane": 158.3, "across the plane": 157.1}, "electronic_permittivity_r2scan": 4.08, "share_of_exact_exchange": 0.245, "orbitals_of_the_edges_r2scan": {"valence": {"O 2p": 0.98, "Hf 5p": 0.008, "Hf 4f": 0.009}, "conduction": {"O 2p": 0.022, "Hf 5d": 0.977}}, "gap_eV": {"r²SCAN": 4.767, "HSE06": 5.844, "dielectric-dependent hybrid": 6.546, "that hybrid with spin–orbit coupling": 6.436}, "structure_before_relaxing_A": {"symbols": ["O", "O", "O", "O", "O", "O", "O", "O", "O", "O", "O", "O", "Hf", "Hf", "Hf", "Hf", "Sr", "Sr", "Sr", "Sr"], "cell": [[5.792, 0.0, 0.0], [0.0, 5.792, 0.0], [0.0, 0.0, 8.163835]], "positions": [[1.3032, 1.5928, -0.2041], [4.1992, 1.3032, 0.2041], [1.5928, 4.4888, -0.2041], [4.4888, 4.1992, 0.2041], [0.289595, 0.0, 2.040959], [2.606405, 2.896, 2.040959], [1.3032, 1.5928, 4.286017], [4.1992, 1.3032, 3.877818], [1.5928, 4.4888, 4.286017], [4.4888, 4.1992, 3.877818], [-0.289595, 0.0, 6.122876], [3.185595, 2.896, 6.122876], [0.0, 0.0, 0.0], [2.896, 2.896, 0.0], [0.0, 0.0, 4.081917], [2.896, 2.896, 4.081917], [2.896, 0.0, 2.040959], [0.0, 2.896, 2.040959], [2.896, 0.0, 6.122876], [0.0, 2.896, 6.122876]]}, "structure_after_relaxing_A": {"symbols": ["O", "O", "O", "O", "O", "O", "O", "O", "O", "O", "O", "O", "Hf", "Hf", "Hf", "Hf", "Sr", "Sr", "Sr", "Sr"], "cell": [[5.792, 0.0, 0.0], [0.0, 5.792, 0.0], [0.0, 0.0, 8.155774]], "positions": [[1.267406, 1.629443, 7.857109], [4.163406, 1.266557, 0.298665], [1.628594, 4.525443, 7.857109], [4.524594, 4.162557, 0.298665], [0.404752, 0.085682, 2.038943], [2.491248, 2.981682, 2.038943], [1.267406, 1.629443, 4.376552], [4.163406, 1.266557, 3.779222], [1.628594, 4.525443, 4.376552], [4.524594, 4.162557, 3.779222], [5.387248, -0.085682, 6.11683], [3.300752, 2.810318, 6.11683], [0.0, 0.0, 0.0], [2.896, 2.896, 0.0], [0.0, 0.0, 4.077887], [2.896, 2.896, 4.077887], [2.926982, -0.145978, 2.038943], [-0.030982, 2.750022, 2.038943], [2.865018, 0.145978, 6.11683], [0.030982, 3.041978, 6.11683]]}}], "superlattice": {"thicknesses_A": {"BiInO₃": 22.5, "SrHfO₃": 26.5}, "atoms_held": [1, 3, 6, 8, 11, 14, 17, 20, 23, 26, 29, 31, 34, 36, 39, 42, 45, 48, 51, 53, 56, 59, 63, 66, 70, 73, 76, 79, 82, 85, 89, 92, 95, 98, 102, 105, 108, 111, 115, 118], "structure_before_relaxing_A": {"symbols": ["O", "O", "O", "O", "O", "O", "O", "O", "O", "O", "O", "O", "O", "O", "O", "O", "O", "O", "O", "O", "O", "O", "O", "O", "O", "O", "O", "O", "O", "O", "O", "O", "O", "In", "In", "In", "In", "In", "In", "In", "In", "In", "In", "In", "Bi", "Bi", "Bi", "Bi", "Bi", "Bi", "Bi", "Bi", "Bi", "Bi", "Bi", "O", "O", "O", "O", "O", "O", "O", "O", "O", "O", "O", "O", "O", "O", "O", "O", "O", "O", "O", "O", "O", "O", "O", "O", "O", "O", "O", "O", "O", "O", "O", "O", "O", "O", "O", "O", "O", "O", "O", "Hf", "Hf", "Hf", "Hf", "Hf", "Hf", "Hf", "Hf", "Hf", "Hf", "Hf", "Hf", "Hf", "Sr", "Sr", "Sr", "Sr", "Sr", "Sr", "Sr", "Sr", "Sr", "Sr", "Sr", "Sr", "Sr"], "cell": [[5.792, 0.0, 0.0], [0.0, 5.792, 0.0], [0.0, 0.0, 48.987317]], "positions": [[1.026918, 1.819899, 48.50339], [1.026918, 1.819899, 7.691001], [1.026918, 1.819899, 15.865929], [3.922918, 1.076101, 8.658855], [3.922918, 1.076101, 16.833783], [1.869082, 4.715899, 48.50339], [1.869082, 4.715899, 7.691001], [1.869082, 4.715899, 15.865929], [4.765082, 3.972101, 8.658855], [4.765082, 3.972101, 16.833783], [0.757773, 0.227139, 2.043732], [0.757773, 0.227139, 10.21866], [0.757773, 0.227139, 18.393588], [2.138227, 3.123139, 2.043732], [2.138227, 3.123139, 10.21866], [2.138227, 3.123139, 18.393588], [1.026918, 1.819899, 4.571391], [1.026918, 1.819899, 12.746319], [1.026918, 1.819899, 20.921247], [3.922918, 1.076101, 3.603537], [3.922918, 1.076101, 11.778465], [3.922918, 1.076101, 19.953393], [1.869082, 4.715899, 4.571391], [1.869082, 4.715899, 12.746319], [1.869082, 4.715899, 20.921247], [4.765082, 3.972101, 3.603537], [4.765082, 3.972101, 11.778465], [4.765082, 3.972101, 19.953393], [5.034227, 5.564861, 6.131196], [5.034227, 5.564861, 14.306124], [3.653773, 2.668861, 6.131196], [3.653773, 2.668861, 14.306124], [3.653773, 2.668861, 22.481052], [0.0, -0.0, -0.0], [0.0, -0.0, 8.174928], [0.0, -0.0, 16.349856], [2.896, 2.896, 8.174928], [2.896, 2.896, 16.349856], [0.0, -0.0, 4.087464], [0.0, -0.0, 12.262392], [0.0, -0.0, 20.43732], [2.896, 2.896, 4.087464], [2.896, 2.896, 12.262392], [2.896, 2.896, 20.43732], [2.942286, 5.574402, 2.043732], [2.942286, 5.574402, 10.21866], [2.942286, 5.574402, 18.393588], [5.745714, 2.678402, 2.043732], [5.745714, 2.678402, 10.21866], [5.745714, 2.678402, 18.393588], [2.849714, 0.217598, 6.131196], [2.849714, 0.217598, 14.306124], [0.046286, 3.113598, 6.131196], [0.046286, 3.113598, 14.306124], [0.046286, 3.113598, 22.481052], [1.267406, 1.629443, 24.221331], [1.267406, 1.629443, 32.377105], [1.267406, 1.629443, 40.532879], [4.163406, 1.266557, 24.818661], [4.163406, 1.266557, 32.974435], [4.163406, 1.266557, 41.130209], [4.163406, 1.266557, 0.298665], [1.628594, 4.525443, 24.221331], [1.628594, 4.525443, 32.377105], [1.628594, 4.525443, 40.532879], [4.524594, 4.162557, 24.818661], [4.524594, 4.162557, 32.974435], [4.524594, 4.162557, 41.130209], [4.524594, 4.162557, 0.298665], [0.404752, 0.085682, 26.558939], [0.404752, 0.085682, 34.714713], [0.404752, 0.085682, 42.870487], [2.491248, 2.981682, 26.558939], [2.491248, 2.981682, 34.714713], [2.491248, 2.981682, 42.870487], [1.267406, 1.629443, 28.896548], [1.267406, 1.629443, 37.052322], [1.267406, 1.629443, 45.208096], [4.163406, 1.266557, 28.299218], [4.163406, 1.266557, 36.454992], [4.163406, 1.266557, 44.610766], [1.628594, 4.525443, 28.896548], [1.628594, 4.525443, 37.052322], [1.628594, 4.525443, 45.208096], [4.524594, 4.162557, 28.299218], [4.524594, 4.162557, 36.454992], [4.524594, 4.162557, 44.610766], [5.387248, 5.706318, 22.481052], [5.387248, 5.706318, 30.636826], [5.387248, 5.706318, 38.7926], [5.387248, 5.706318, 46.948374], [3.300752, 2.810318, 30.636826], [3.300752, 2.810318, 38.7926], [3.300752, 2.810318, 46.948374], [-0.0, -0.0, 24.519996], [-0.0, -0.0, 32.67577], [-0.0, -0.0, 40.831544], [2.896, 2.896, 24.519996], [2.896, 2.896, 32.67577], [2.896, 2.896, 40.831544], [2.896, 2.896, 0.0], [-0.0, -0.0, 28.597883], [-0.0, -0.0, 36.753657], [-0.0, -0.0, 44.909431], [2.896, 2.896, 28.597883], [2.896, 2.896, 36.753657], [2.896, 2.896, 44.909431], [2.926982, 5.646022, 26.558939], [2.926982, 5.646022, 34.714713], [2.926982, 5.646022, 42.870487], [5.761018, 2.750022, 26.558939], [5.761018, 2.750022, 34.714713], [5.761018, 2.750022, 42.870487], [2.865018, 0.145978, 22.481052], [2.865018, 0.145978, 30.636826], [2.865018, 0.145978, 38.7926], [2.865018, 0.145978, 46.948374], [0.030982, 3.041978, 30.636826], [0.030982, 3.041978, 38.7926], [0.030982, 3.041978, 46.948374]]}, "structure_after_relaxing_A": {"symbols": ["O", "O", "O", "O", "O", "O", "O", "O", "O", "O", "O", "O", "O", "O", "O", "O", "O", "O", "O", "O", "O", "O", "O", "O", "O", "O", "O", "O", "O", "O", "O", "O", "O", "In", "In", "In", "In", "In", "In", "In", "In", "In", "In", "In", "Bi", "Bi", "Bi", "Bi", "Bi", "Bi", "Bi", "Bi", "Bi", "Bi", "Bi", "O", "O", "O", "O", "O", "O", "O", "O", "O", "O", "O", "O", "O", "O", "O", "O", "O", "O", "O", "O", "O", "O", "O", "O", "O", "O", "O", "O", "O", "O", "O", "O", "O", "O", "O", "O", "O", "O", "O", "Hf", "Hf", "Hf", "Hf", "Hf", "Hf", "Hf", "Hf", "Hf", "Hf", "Hf", "Hf", "Hf", "Sr", "Sr", "Sr", "Sr", "Sr", "Sr", "Sr", "Sr", "Sr", "Sr", "Sr", "Sr", "Sr"], "cell": [[5.792, 0.0, 0.0], [0.0, 5.792, 0.0], [0.0, 0.0, 48.987317]], "positions": [[1.182133, 1.776912, 48.657817], [1.026918, 1.819899, 7.691001], [1.008565, 1.82952, 15.873178], [3.922918, 1.076101, 8.658855], [3.887609, 1.060162, 16.813514], [1.825856, 4.629064, 48.688042], [1.869082, 4.715899, 7.691001], [1.85997, 4.718964, 15.864796], [4.765082, 3.972101, 8.658855], [4.724175, 4.007026, 16.907697], [0.732791, 0.234412, 2.072708], [0.757773, 0.227139, 10.21866], [0.736413, 0.252387, 18.367622], [2.215058, 3.088268, 2.041145], [2.138227, 3.123139, 10.21866], [2.151916, 3.111544, 18.379262], [1.049057, 1.812986, 4.576777], [1.026918, 1.819899, 12.746319], [1.002539, 1.82467, 20.7771], [3.972896, 1.102784, 3.552145], [3.922918, 1.076101, 11.778465], [3.876811, 1.02352, 19.970703], [1.891338, 4.721335, 4.560993], [1.869082, 4.715899, 12.746319], [1.611304, 4.531611, 20.9913], [4.784422, 3.956404, 3.604038], [4.765082, 3.972101, 11.778465], [4.781311, 3.893365, 20.15072], [5.032787, 5.563269, 6.132098], [5.034227, 5.564861, 14.306124], [3.665172, 2.661746, 6.134602], [3.653773, 2.668861, 14.306124], [3.492067, 2.758521, 22.503294], [0.024491, -0.011521, 0.001313], [0.0, 0.0, 8.174928], [-0.014898, -0.004611, 16.341591], [2.896, 2.896, 8.174928], [2.902503, 2.905514, 16.348113], [-0.001828, -0.006728, 4.094197], [0.0, 0.0, 12.262392], [-0.024003, 0.024846, 20.431489], [2.917782, 2.894542, 4.088199], [2.896, 2.896, 12.262392], [2.866921, 2.885651, 20.452834], [2.92437, 5.590383, 2.005287], [2.942286, 5.574402, 10.21866], [2.930377, 5.588963, 18.35082], [5.752525, 2.660825, 2.024359], [5.745714, 2.678402, 10.21866], [5.799505, 2.653509, 18.464971], [2.844585, 0.215223, 6.131952], [2.849714, 0.217598, 14.306124], [0.053691, 3.108986, 6.118491], [0.046286, 3.113598, 14.306124], [0.046051, 3.272182, 22.291385], [1.319203, 1.598401, 24.177341], [1.267406, 1.629443, 32.377105], [1.267027, 1.63042, 40.534154], [4.199948, 1.298954, 24.886498], [4.163406, 1.266557, 32.974435], [4.162752, 1.271358, 41.130258], [3.967427, 1.147014, 0.460672], [1.622268, 4.514345, 24.228438], [1.628594, 4.525443, 32.377105], [1.625921, 4.526103, 40.536535], [4.482513, 4.221884, 24.916402], [4.524594, 4.162557, 32.974435], [4.518985, 4.166995, 41.131093], [4.662224, 3.96107, 0.444216], [0.433027, 0.099717, 26.566324], [0.404752, 0.085682, 34.714713], [0.400205, 0.08949, 42.871693], [2.482253, 2.960926, 26.561941], [2.491248, 2.981682, 34.714713], [2.487017, 2.979323, 42.872426], [1.28324, 1.622361, 28.916991], [1.267406, 1.629443, 37.052322], [1.266519, 1.636249, 45.211096], [4.18143, 1.279284, 28.308653], [4.163406, 1.266557, 36.454992], [4.159801, 1.279673, 44.60485], [1.627699, 4.52014, 28.901169], [1.628594, 4.525443, 37.052322], [1.625006, 4.527257, 45.203849], [4.52181, 4.175207, 28.299582], [4.524594, 4.162557, 36.454992], [4.513199, 4.168323, 44.597465], [5.278507, 5.552794, 22.519711], [5.389324, 5.705462, 30.63995], [5.387248, 5.706318, 38.7926], [5.340534, 5.665694, 46.924728], [3.305209, 2.815885, 30.640401], [3.300752, 2.810318, 38.7926], [3.319692, 2.789316, 46.972429], [-0.005066, 0.022436, 24.545216], [0.0, 0.0, 32.67577], [-0.002277, 0.002354, 40.832735], [2.922254, 2.908539, 24.53033], [2.896, 2.896, 32.67577], [2.894617, 2.898102, 40.827266], [2.836588, 2.895856, -0.017788], [0.008183, 0.00449, 28.602644], [0.0, 0.0, 36.753657], [-0.011069, 0.011383, 44.918861], [2.899628, 2.896762, 28.598983], [2.896, 2.896, 36.753657], [2.891112, 2.906728, 44.898661], [2.939833, 5.654162, 26.575618], [2.926982, 5.646022, 34.714713], [2.921072, 5.652953, 42.864391], [5.76295, 2.766708, 26.558211], [5.761018, 2.750022, 34.714713], [5.756922, 2.754674, 42.865253], [2.838925, 0.204479, 22.527254], [2.868286, 0.144507, 30.636949], [2.865018, 0.145978, 38.7926], [2.858569, 0.182604, 46.909705], [0.033009, 3.041502, 30.635693], [0.030982, 3.041978, 38.7926], [0.016673, 3.092155, 46.916848]]}}, "run_times": ["r²SCAN relaxation of a strained layer in the DFT code, 4 runs (20 atoms): 41 to 55 s each on 16 vCPUs (AMD EPYC, Intel Xeon).", "r²SCAN bands and permittivity of a strained layer in the DFT code, 2 runs (20 atoms): 115 to 324 s each on 16 vCPUs (Intel Xeon).", "r²SCAN, HSE06, dielectric-dependent hybrid and spin–orbit levels of a strained layer in the DFT code, 2 runs (20 atoms): 171 to 320 s each on 16 vCPUs (AMD EPYC, Intel Xeon).", "r²SCAN relaxation of the superlattice (120 atoms): 236 s on 16 vCPUs (AMD EPYC)."]}